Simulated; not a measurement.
{"material": "amorphous Al₅₄Mg₂₄Si₁₇B₅ oxide", "nominal_atomic_percent": {"Al": 21.91, "B": 2.03, "Mg": 9.74, "O": 59.43, "Si": 6.9}, "how_its_cells_were_made": "The learned potential PET-MAD-S 1.6 cooled 6 melts of about 101 atoms (starting temperature 3400 to 3900 K) at 92 to 110 K/ps, with its pressure corrected to DFT's, to 45% of their starting temperature, and then to 300 K in a few ps. VASP, in r²SCAN+rVV10 without spin, then relaxed each glass's atoms and volume at 0 K. Springs kept the hot anions from pairing. So fast a quench leaves more disorder than a real glass has, and the composition may really crystallise or unmix.", "cells": 6, "density": {"method": "The volume that VASP's r²SCAN+rVV10 gave after the learned potential's quench.", "known_error": "It was 4% from the measured density (root mean square) in 45 oxide glasses and dense films.", "g_per_cm3": 2.92}, "thermal_conductivity": {"method": "Calculated by the harmonic theory of Allen and Feldman, in r²SCAN+rVV10 without spin, by our plane-wave PAW DFT code. That relaxed each cell's atoms again at its volume, to 0.003 eV/Å, and found its force constants by perturbation theory, at 500 eV and Γ. They were interpolated to 4×4×4 wavevectors, with the long-ranged forces of the Born charges. A mode's diffusivity sums its couplings to the others by the heat flux, and we gave that sum's delta function a Gaussian's standard deviation of 1.4 to 1.5 meV, which is four spacings of the lower half of the modes. The modes have Bose–Einstein statistics, and the structure is frozen at every temperature. Anharmonicity, the long free paths of sound waves, any electrons' heat and a film's interfaces are left out.", "known_error": "It usually reads low, and it failed its check on films. For about 55 bulk oxide glasses at room temperature, it gave a median 0.8 of the measured value, and 0.65 to 1.1 for eight in ten. About a quarter of those were measured as diffusivities, which we multiplied by our own heat capacities. For 19 oxide and nitride films the median was 0.8 too, but that range was 0.5 to 1.6, and it predicted the changes between one laboratory's films no better than assuming none. In–Zn and In–Ga–Zn oxides read 0.45 to 0.75, and no oxide of Hf or Zr could be checked. Other temperatures are nearly unchecked, and the cold values can be much lower still, as Si₃N₄'s was at 100 K.", "numerical_tests": "In tests on three to fourteen oxide cells each, other k-points, a higher cutoff or HSE06 moved the value at 300 K by under 2%. Twice the atoms moved Al₂O₃'s by 2%, and SiO₂'s by −1 ± 8%. VASP's force constants, with our own sum, agreed within 3% in two cells.", "cautions": ["Some of these results are doubtful; see the notes after them."], "at_300_k_w_per_m_k": 1.26, "its_standard_error_over_the_cells": 0.02, "by_cell_at_300_k_w_per_m_k": {"1": 1.27, "2": 1.35, "3": 1.24, "4": 1.26, "5": 1.19, "6": 1.27}, "thermal_diffusivity_at_300_k_mm2_per_s": 0.539, "by_temperature_w_per_m_k": {"100 K": 0.526, "150 K": 0.807, "200 K": 1.01, "250 K": 1.16, "300 K": 1.26, "400 K": 1.4, "500 K": 1.48, "600 K": 1.52}, "notes_on_the_results": {"cautions": ["In cell 5, halving or doubling the Gaussian changes the value at 100 K by 10%."]}}, "minimum_thermal_conductivity": {"method": "Cahill and Pohl's formula, for comparison, with the speeds of sound from Voigt's averages of VASP's r²SCAN+rVV10 elastic constants. For those a learned potential proposed how the ions follow a strain.", "known_error": "For about 75 oxides and nitrides, the value at 300 K was a median 1.0 times the measured one, and 0.7 to 1.6 for eight in ten. Such cells' Young's moduli average about a fifth under the measured ones, so the speeds are probably a tenth low.", "longitudinal_and_transverse_speeds_km_per_s": [7.4, 4.09], "at_300_k_w_per_m_k": 1.3, "at_high_temperature_w_per_m_k": 1.7}, "thermodynamics": {"method": "Our harmonic sums over the same r²SCAN+rVV10 modes of our DFT code, at constant volume.", "known_error": "They weren't checked against measurements. They leave out anharmonicity, expansion, the glass transition and the configurational entropy.", "heat_capacity_j_per_g_k": {"100 K": 0.248, "150 K": 0.425, "200 K": 0.578, "250 K": 0.703, "300 K": 0.802, "400 K": 0.942, "500 K": 1.03, "600 K": 1.09}, "vibrational_entropy_at_300_k_j_per_k_and_mole_of_atoms": 13.8, "zero_point_energy_mev_per_atom": 92.5}, "vibrations": {"method": "Our sums over the same harmonic r²SCAN+rVV10 modes and Allen–Feldman diffusivities of our DFT code, with the cells pooled. A participation ratio is 1 where all atoms share a mode's energy equally.", "known_error": "They weren't checked against measurements. In four cells of various glasses, VASP's wavenumbers agreed within about 5 cm⁻¹ (root mean square). So small a cell describes the lowest band poorly, and overstates a localised mode's participation ratio.", "columns": ["per cent of the modes", "their mean diffusivity in mm²/s", "per cent of the conductivity at 300 K", "their mean participation ratio at Γ", "per cent of the infrared intensity at Γ, by the Born charges of every cell"], "by_wavenumber_per_cm": {"0 to 100": [2.8, 1.231, 9.8, 0.35, 0.4], "100 to 200": [11.8, 0.721, 23.4, 0.48, 1.9], "200 to 300": [14.9, 0.631, 24.2, 0.47, 4.3], "300 to 400": [14.3, 0.552, 18.2, 0.49, 8.6], "400 to 500": [12.5, 0.456, 11.4, 0.47, 12.1], "500 to 600": [10.5, 0.345, 6.1, 0.4, 11.7], "600 to 700": [9.5, 0.26, 3.4, 0.33, 12.7], "700 to 800": [7.1, 0.205, 1.6, 0.22, 12.5], "800 to 900": [6.0, 0.181, 0.9, 0.14, 12.2], "900 to 1000": [5.4, 0.184, 0.6, 0.12, 10.2], "1000 to 1100": [2.8, 0.126, 0.2, 0.07, 5.0], "1100 to 1200": [1.1, 0.104, 0.0, 0.04, 2.9], "1200 to 1300": [0.5, 0.063, 0.0, 0.03, 1.8], "1300 to 1400": [0.5, 0.06, 0.0, 0.02, 2.0], "1400 to 1500": [0.2, 0.033, 0.0, 0.02, 0.9], "1500 to 1600": [0.1, 0.042, 0.0, 0.02, 0.6]}}, "dielectric_response": {"method": "Perturbation theory in r²SCAN+rVV10 by our DFT code, on a shifted 2×2×2 mesh, with the ions' part from the harmonic modes at Γ. One soft mode can dominate that part in a cell, so these are medians over every cell.", "known_error": "These weren't themselves checked against measurements. In 356 oxide cells both constants were a median 2% above those of a method in VASP, whose static constant erred by about 25% against measured oxides. That one was 1.6 to 1.8 times too high for five of nine films with much La or Zr, and only 0.4 to 0.6 of the four highest measured constants, those of Nb₂O₅, SrTa₂O₆, LaLuO₃ and a bismuth borate.", "electronic_dielectric_constant": 2.65, "static_dielectric_constant": 7.52, "mean_born_charges_e": {"Al": 2.7, "B": 2.08, "Mg": 2.04, "O": -1.75, "Si": 3.08}}, "run_times": ["r²SCAN+rVV10 relaxation, perturbation theory with a field and Allen–Feldman sums in our DFT code, 6 runs (99 to 101 atoms): 323 to 385 s each on 16 vCPUs (AMD EPYC)."]}